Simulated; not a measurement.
{"formula": "C17H13NO3", "space_group": "P-1", "property": "refractive index and optical absorption", "method": {"name": "r²SCAN+rVV10 by independent particles, moved to HSE06's gap, without excitons, local fields, phonons or spin–orbit coupling", "program": "dft", "known_error": "In our tests on three crystals of molecules or rare-gas atoms the refractive index was 6 to 9% too high, partly because their relaxed cells are denser than the measured ones."}, "notes": ["Local fields, which are strong in a molecule or a molecular ion, would lower the index most along its bonds, and can halve the birefringence, though they hardly changed a carbonate's.", "The onsets rest on HSE06's gap, which is too narrow in such crystals, and leave out excitons, which lower a real edge and so take back much of that error, or reverse it. In our two tests, that gap lay 0.3 and 0.4 eV above the measured edge of absorption.", "Coordinates of k are in the reciprocal axes of the conventional cell."], "caution": "The crystal's structure or ground state is in some doubt; see the notes after the results.", "values": {"refractive_index_at_long_wavelengths": 2.0, "electronic_permittivity": 3.98, "refractive_index_at_589_nm": 2.37, "refractive_index_at_589_nm_by_polarisation": {"at 48° from c": 1.55, "at 35° from a": 2.07, "another way at 48° from c": 3.19}, "birefringence_at_long_wavelengths": 0.893, "birefringence_at_589_nm": 1.645, "abbe_number": null, "onset_of_direct_absorption_at_1_per_μm_eV": 2.51, "onset_above_band_gap_eV": 0.03, "onset_of_direct_absorption_at_10_per_μm_eV": 2.51, "direct_absorption_at_589_nm_per_μm": 0, "efficiency_of_an_ideal_solar_cell_0.5_μm_thick_by_direct_absorption_percent": 10.7}, "structure": {"cell": {"a": 8.723, "b": 9.294, "c": 9.726, "alpha": 63.16, "beta": 66.57, "gamma": 72.13}, "sites": [["C", "2i", 0.0046, 0.2694, 0.1647], ["C", "2i", 0.0291, 0.6445, 0.2882], ["C", "2i", 0.0201, 0.1539, 0.1052], ["C", "2i", 0.0657, 0.2607, 0.6245], ["C", "2i", 0.1207, 0.4738, 0.1722], ["C", "2i", 0.1408, 0.3506, 0.1121], ["C", "2i", 0.1709, 0.1185, 0.9931], ["C", "2i", 0.2042, 0.6659, 0.1877], ["C", "2i", 0.2348, 0.2655, 0.5169], ["C", "2i", 0.2676, 0.9345, 0.3947], ["C", "2i", 0.293, 0.3129, 1.0017], ["C", "2i", 0.304, 0.154, 0.4361], ["C", "2i", 0.3071, 0.1973, 0.9423], ["C", "2i", 0.3327, 0.3811, 0.48], ["C", "2i", 0.4617, 0.1655, 0.3183], ["C", "2i", 0.4475, 0.7162, 0.7173], ["C", "2i", 0.4901, 0.39, 0.3646], ["H", "2i", 0.0006, 0.1707, 0.6381], ["H", "2i", 0.085, 0.9101, 0.852], ["H", "2i", 0.1112, 0.7012, 0.7482], ["H", "2i", 0.174, 0.8533, 0.4523], ["H", "2i", 0.1831, 0.0271, 0.9479], ["H", "2i", 0.279, 0.4655, 0.5416], ["H", "2i", 0.2763, 1.0015, 0.2671], ["H", "2i", 0.3278, 0.7054, 0.8126], ["H", "2i", 0.3898, 0.8628, 0.4079], ["H", "2i", 0.4002, 0.372, 0.9642], ["H", "2i", 0.4262, 0.1679, 0.8582], ["H", "2i", 0.4375, 0.5182, 0.6649], ["H", "2i", 0.4875, 0.9147, 0.7479], ["O", "2i", 0.2077, 0.0429, 0.479], ["O", "2i", 0.2567, 0.5524, 0.1146], ["O", "2i", 0.2967, 0.7544, 0.1615], ["N", "2i", 0.0127, 0.4785, 0.7273]], "relaxed_in": "r²SCAN+rVV10", "starting_structure": "a measured one from the Crystallography Open Database"}, "ground_state": {"method": "r²SCAN+rVV10", "program": "dft", "energy_above_hull_meV_per_atom": 229, "magnetic_order": "none"}, "notes_on_the_results": {"notes": ["Every transition is moved up by 0.59 eV, which makes the least direct gap 2.51 eV, as in HSE06. The band gap in HSE06 is 2.48 eV, and without phonons nothing is absorbed between the two.", "The transition across r²SCAN+rVV10's least direct gap, at the zone-boundary point k = (0, 0.5, 0), is allowed: its Kane energy 2|p|²/m is 1.51 eV, as a mean over polarisations.", "Some polarisation reaches 1 per μm at 2.51 eV, and at 2.65 eV all of them do, a spread of 0.14 eV. The first polarisation lies at 43° from c and the last at 41° from b, 89° apart.", "Up to 10 eV, the mean ε₂, smoothed by 0.1 eV, has 6 peaks, of which the lowest in energy and the most prominent are 8.6 at 2.7 eV, 2.3 at 4.1 eV, 3.3 at 6.1 eV and 1.3 at 7.8 eV.", "The mean index rises by 1.6533 from 656 to 486 nm, for an Abbe number of 0.8, which doesn't count, since the crystal absorbs at or near those wavelengths.", "Sunlight (AM1.5G) offers 6.5 mA/cm² above the band gap of 2.48 eV, of which a film 500 nm thick on a mirror, with no reflection at its front, absorbs 5.4. With only the radiative loss of a perfect absorber with that gap, a film's efficiency would be 10.7%.", "The remaining notes are on the crystal's structure and ground state.", "Its volume ends 8% smaller than in the measured structure from which it began. The calculation leaves out thermal and zero-point expansion.", "In our tests on crystals of molecules, so narrow a gap in r²SCAN+rVV10 was typically 25 to 40% narrower than HSE06's, which may itself be too narrow."]}, "run_times": {"this_property": ["HSE06 single point with band energies (68 atoms, 18 k-points, bands at 9 k-points): 83 s on 32 vCPUs (Intel Xeon).", "r²SCAN+rVV10 single point with independent-particle optics (68 atoms, 36 k-points, 263 bands, k·p interpolation between the k-points): 31 s on 16 vCPUs (AMD EPYC).", "r²SCAN+rVV10 single point with independent-particle optics (68 atoms, 36 k-points, 1 k-point for the optics, 87 empty bands): 24 s on 16 vCPUs (AMD EPYC).", "Together these used 59 vCPU-minutes."]}}